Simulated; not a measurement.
{"formula": "K3Rh2Cl9", "space_group": "P6_3/mmc", "property": "band gap", "method": {"name": "HSE06, without phonons or spin–orbit coupling, but for the values that name the coupling", "program": "dft", "known_error": "In our tests on 13 compounds of Ru, Rh or Os without moments, to which it gave under 2.3 eV, HSE06's gap was always wider than the measured one, by 0.35 eV on average."}, "notes": ["If this gap lies between the filled and the empty d levels of Rh, excitations within that shell can absorb light far below it."], "values": {"band_gap_eV": 2.94, "gap_type": "direct", "valence_top_at": "M", "conduction_bottom_at": "M", "least_direct_gap_eV": 2.94, "band_gap_with_spin_orbit_eV": 2.88}, "structure": {"cell": {"a": 6.757, "c": 17.454}, "sites": [["K", "2b", 0, 0, 0.25], ["K", "4f", "1/3", "2/3", 0.0635], ["Rh", "4f", "1/3", "2/3", 0.6629], ["Cl", "6h", 0.5075, 0.015, 0.25], ["Cl", "12k", 0.1714, 0.3428, 0.5884]], "relaxed_in": "r²SCAN+rVV10", "starting_structure": "a guess, made by putting other elements into another crystal's structure, and relaxing or resizing it with learned potentials"}, "ground_state": {"method": "r²SCAN+rVV10", "program": "dft", "energy_above_hull_meV_per_atom": 2, "band_gap_eV": 1.61, "magnetic_order": "none"}, "notes_on_the_results": {"notes": ["The gap with spin–orbit coupling is HSE06's, less the 0.06 eV that the coupling takes from the gap in r²SCAN on this structure.", "The remaining notes are on the crystal's structure and ground state.", "The crystal's relaxation began in space group P6_3/m with 28 atoms in the primitive cell, and ended within 0.03 Å of the higher symmetry of space group P6_3/mmc."]}, "run_times": {"this_property": ["HSE06 single point with band energies (28 atoms, 32 k-points, bands at 2 k-points): 52 s on 32 vCPUs (Intel Xeon).", "r²SCAN single point (28 atoms, 32 k-points): 42 s on 4 vCPUs (Intel Xeon).", "r²SCAN single point (28 atoms, 108 k-points): 29 s on 16 vCPUs (Intel Xeon).", "r²SCAN single point with band energies, 2 runs (28 atoms, 32 k-points): 12 s (bands at 7 k-points) and 14 s (bands at 30 k-points) on 16 vCPUs (Intel Xeon).", "r²SCAN+SOC single point with band energies (28 atoms, 32 k-points, with a search for the band edges over many further k-points): 31 s on 16 vCPUs (Intel Xeon).", "Together these used 53 vCPU-minutes.", "Of these, the runs added for a study of the band edges with spin–orbit coupling (methods run: r²SCAN, r²SCAN+SOC) used 26 vCPU-minutes.", "A calculation may also rest on runs that weren't added for it."]}}